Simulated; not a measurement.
{"formula": "Rb2CaGeBr6", "space_group": "Fm-3m", "property": "relaxed structure and formation energy", "method": {"name": "r²SCAN+rVV10", "program": "dft"}, "notes": ["A learned potential took the relaxation's first steps, and DFT finished it. No distortion of lower symmetry was looked for, except any that an order of spins or orbitals brings, so the crystal may be unstable against one.", "The hull is built from a list of measured and predicted phases of these elements, in the same method. Most of those were relaxed by a learned potential and then loosely by DFT, which in a few left the potential's cell as it was.", "The formation energy is relative to bcc Rb, fcc Ca, diamond Ge and solid Br₂.", "Our list of phases has no other structure of this formula, so none was compared.", "The gap of a halide in r²SCAN+rVV10 is typically 25 to 35% too narrow, by our tests."], "structure": {"cell": {"a": 11.128}, "sites": [["Rb", "8c", 0.25, 0.25, 0.25], ["Ca", "4a", 0, 0, 0], ["Ge", "4b", 0.5, 0.5, 0.5], ["Br", "24e", 0.2532, 0, 0]], "relaxed_in": "r²SCAN+rVV10", "before_relaxation": {"source": "a calculated one from the Alexandria database", "space_group": "Fm-3m", "cell": {"a": 11.337}, "sites": [["Rb", "8c", 0.25, 0.25, 0.25], ["Ca", "4a", 0, 0, 0], ["Ge", "4b", 0.5, 0.5, 0.5], ["Br", "24e", 0.2532, 0, 0]]}}, "values": {"formation_energy_eV_per_atom": -1.647, "energy_above_hull_meV_per_atom": 57, "cohesive_energy_eV_per_atom": 3.33, "band_gap_eV": 3.54, "gap_is_direct": true, "least_direct_gap_eV": 3.54, "density_g_per_cm3": 3.68, "volume_Å3_per_atom": 34.45, "magnetic_order": "none", "dimensions_of_bonding": 3, "is_polar": false, "nearest_neighbours_Å": {"Ge–Br": 2.75, "Ca–Br": 2.82, "Rb–Br": 3.93}, "neighbours": {"Rb": "12 Br at 3.93 Å [RbBr₁₂ cuboctahedron]", "Ca": "6 Br at 2.82 Å [CaBr₆ octahedron]", "Ge": "6 Br at 2.75 Å [GeBr₆ octahedron]", "Br": "1 Ge at 2.75 Å, 1 Ca at 2.82 Å and 4 Rb at 3.93 Å"}, "lowest_mixture_of_other_formulas": [{"formula": "RbCaBr3", "space_group": "Cmcm", "share_of_atoms": 0.5, "formation_energy_eV_per_atom": -2.219, "structure_is_by_analogy": true}, {"formula": "RbGeBr3", "space_group": "P2_12_12_1", "share_of_atoms": 0.5, "formation_energy_eV_per_atom": -1.19, "structure_is_by_analogy": true}], "energy_above_that_mixture_meV_per_atom": 57}, "notes_on_the_results": {"notes": ["Through its 6 Br, Ca shares corners with 6 Ge. Through its 6 Br, Ge shares corners with 6 Ca. That count leaves out Rb.", "The RbGeBr₃ in the mixture lies 4 meV per atom below a measured form, which is in space group Pna2_1 (COD 1541040).", "No moments survive from a start with parallel spins.", "The band gap is direct, at L."], "on_the_method": {"known_error": "On compounds with a large volume per atom in our tests, it missed measured formation enthalpies by 0.06 eV per atom and volumes by 1.7% on average. Its competing phases and elements may have used any of our builds. Put on one zero, their energies agreed within 0.13 meV per atom in nine of ten, but about one magnetic run in fifty ended in another state."}}, "run_times": {"relaxation_and_ground_state": ["The learned potential PET-MAD, first guess at the structure, which DFT may not use (10 atoms): 10 s on 4 vCPUs (Intel Xeon).", "r²SCAN+rVV10 single point (10 atoms, 3×3×3 k-mesh, spin-polarised): 9 s on 4 vCPUs (Intel Xeon).", "r²SCAN+rVV10 relaxation (10 atoms, 3×3×3 k-mesh, 4 steps): 10 s on 4 vCPUs (Intel Xeon).", "r²SCAN+rVV10 relaxation (10 atoms, 5×5×5 k-mesh, 2 steps): 8 s on 16 vCPUs (Intel Xeon).", "r²SCAN+rVV10 single point with band energies, 2 runs (10 atoms, 3×3×3 k-mesh): 11 s (bands at 3 k-points) and 16 s (bands at 22 k-points) on 4 vCPUs (Intel Xeon).", "Together these used 5.9 vCPU-minutes."]}}